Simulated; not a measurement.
{"formula": "AgC12N2H8Cl", "space_group": "C2", "property": "effective masses", "method": {"name": "r²SCAN+rVV10 without spin–orbit coupling or phonons, as the bare bands' conductivity masses, averaged over each edge's carriers at 300 K", "program": "The DFT code and BoltzTraP2 26.3.1"}, "notes": ["A carrier's mass is the harmonic mean over directions.", "The distance to the next band is the least at one k-point, among the states within 0.1 eV of the edge.", "Coordinates of k are in the reciprocal axes of the conventional cell.", "The remaining notes are on the crystal's structure and ground state.", "r²SCAN+rVV10 puts Cu's and Ag's filled d levels too high, so such a compound's gap is typically 0.6 to 1.1 eV too narrow, and can close."], "caution": "Some of these results are doubtful; see the notes after them.", "values": {"electron_mass_mₑ": 3.5, "electron_masses_by_direction_mₑ": {"at 19° from [10−1]": 2.1, "along b": 5.0, "at 34° from [101]": 5.3}, "electron_density_of_states_mass_mₑ": 4.6, "effective_density_of_conduction_states_at_300_K_per_cm3": 2.5e+20, "conduction_bottom_at": "Γ", "distance_to_the_next_conduction_band_eV": 0.14, "hole_mass_mₑ": 2.1, "hole_masses_by_direction_mₑ": {"along c": 0.81, "along b": 6.0, "normal to the bc plane": 29}, "hole_density_of_states_mass_mₑ": 3.4, "effective_density_of_valence_states_at_300_K_per_cm3": 1.5e+20, "valence_top_at": "zone-boundary point k = (1, 0, 0)", "distance_to_the_next_valence_band_eV": 0.69}, "structure": {"cell": {"a": 12.136, "b": 10.078, "c": 4.309, "beta": 108.64}, "sites": [["Ag", "2a", 0, 0.0021, 0], ["C", "4c", 0.0444, 0.4481, 0.9359], ["C", "4c", 0.0478, 0.6923, 0.9346], ["C", "4c", 0.093, 0.5696, 0.8697], ["C", "4c", 0.1775, 0.8098, 0.7527], ["C", "4c", 0.1861, 0.5736, 0.7424], ["C", "4c", 0.2284, 0.6941, 0.6807], ["N", "4c", 0.0918, 0.8095, 0.8802], ["H", "4c", 0.0784, 0.355, 0.8783], ["H", "4c", 0.2078, 0.9071, 0.7074], ["H", "4c", 0.1999, 0.1998, 0.4181], ["H", "4c", 0.2235, 0.4812, 0.6939], ["Cl", "2b", 0, 0.1342, 0.5]], "relaxed_in": "r²SCAN+rVV10", "starting_structure": "a measured one from the Crystallography Open Database"}, "ground_state": {"method": "r²SCAN+rVV10", "program": "dft", "energy_above_hull_meV_per_atom": 221, "magnetic_order": "none"}, "notes_on_the_results": {"notes": ["The remaining notes are on the crystal's structure and ground state.", "Its volume ends 6% smaller than in the measured structure from which it began. The calculation leaves out thermal and zero-point expansion."], "on_the_method": {"known_error": "We have no test on bands as narrow as its electrons', whose masses depend strongly on the functional, and whose real carriers often hop as small polarons, while in our tests the holes' masses of nine semiconductors were 13% off HSE06's."}}, "run_times": {"this_property": ["r²SCAN+rVV10 single point with band energies, 5 runs (24 atoms, 36 k-points): from 10 s (bands at 63 k-points) to 34 s (bands at 320 k-points) on 16 vCPUs (AMD EPYC), summing to 1.8 min.", "BoltzTraP2, band interpolation and Boltzmann transport (24 atoms, 3 bands, 493 irreducible k-points): 7 s on 4 vCPUs (AMD EPYC).", "Together these used 29 vCPU-minutes."]}}